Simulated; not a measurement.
{"series": "Al(CH3)2Cl* → Al(CH3)Cl* + CH3* on θ-CuAl₂(001)", "what_changes": "the layer that covers the face", "about": "These values are gathered from the members' own records, and the series may have further members that aren't given here. A pair of members is compared in the methods that have both. The methods disagree on it if two put it in opposite orders, each by more than any stated margin, and it's otherwise too close to tell if one is within that margin. Signs are counted likewise. A percentage is null where the mean size is within the margin. Agreement between methods doesn't show that they're right.", "quantities": [{"quantity": "the top above the free molecule, in eV", "methods_and_checks": ["Plane-wave PAW DFT. rev-vdW-DF2 made the structures and vibrations, from starts that learned potentials proposed, and r²SCAN+rVV10, optB88-vdW and RPBE are single points on those structures. optB88-vdW is close kin to rev-vdW-DF2, so their agreement shows little. RPBE has no dispersion, so it binds large fragments too weakly, to the slab and to each other. A star marks what is adsorbed. Energies are electronic, with no zero-point energy unless they say so. PET-MAD ran with D3 dispersion. A covered cell keeps its whole layer, and no barrier to getting through that is counted. Against 15 barriers of small molecules on Ru, Rh, Ir and NiAl, derived from measurements (three are those of functionals that match molecular beams, one of them RPBE), the mean absolute error was 0.41 eV (46% of the mean size) in rev-vdW-DF2, 0.50 (55%) in r²SCAN+rVV10, 0.35 (39%) in optB88-vdW and 0.16 (18%) in RPBE. On average rev-vdW-DF2 put the 7 from the gas 0.56 eV (77%) too low, the 5 splittings on the surface 0.29 eV (31%) too low and the 3 recombinations 0.28 eV (22%) too high. In rev-vdW-DF2, 29 differences between them of over 0.2 eV (0.87 on average) were 58% off, and 86% had the right sign. So rev-vdW-DF2 missed our pass mark (0.2 eV and 25%, with differences under 50% off and 85% right in sign). RPBE met it. Trends between faces are barely tested. No measured case had a halogen, a precursor or a large ligand, or was on Mo or a silicide. That check is of clean faces. Among spectators only two values were checked, water's binding among O on Ru and CO's barrier to burning among O on Rh (with 0.44 of a layer, against the measured 0.5), and the mean absolute error was 0.18 eV (20% of the mean size) in rev-vdW-DF2, 0.33 (37%) in r²SCAN+rVV10, 0.18 (21%) in optB88-vdW and 0.27 (30%) in RPBE. These are too few for a pass."], "members": [{"member": "none", "rev-vdW-DF2": -0.98, "r²SCAN+rVV10": -1.14, "optB88-vdW": -0.99, "RPBE": -0.13}, {"member": "iPr-amd*, 2 in the cell, or 1.1 a nm² (iPr-amd is N,N'-diisopropylacetamidinate, C8H17N2)", "rev-vdW-DF2": -0.89, "r²SCAN+rVV10": -1.05, "optB88-vdW": -0.95, "RPBE": 0.39}, {"member": "Me-amd*, 4 in the cell, or 2.2 a nm² (Me-amd is N,N'-dimethylacetamidinate, C4H9N2)", "note": "Its own record lists doubts. ", "r²SCAN+rVV10": -0.72, "optB88-vdW": -0.54, "RPBE": 1.31}, {"member": "acac*, 4 in the cell, or 2.2 a nm² (acac is acetylacetonate, C5H7O2)", "note": "Its own record lists doubts. ", "rev-vdW-DF2": -0.69, "r²SCAN+rVV10": -0.8, "optB88-vdW": -0.87, "RPBE": 1.29}, {"member": "dmap*, 4 in the cell, or 2.2 a nm² (dmap is 1-dimethylamino-2-propoxide, C5H12NO)", "note": "Its own record lists doubts. ", "rev-vdW-DF2": -0.59, "optB88-vdW": -0.79, "RPBE": 0.42}, {"member": "hfac*, 4 in the cell, or 2.2 a nm² (hfac is hexafluoroacetylacetonate, C5HO2F6)", "note": "Its own record lists doubts. ", "r²SCAN+rVV10": -0.55, "optB88-vdW": -0.51, "RPBE": 1.55}, {"member": "(Cp)*, 7 in the cell, or 3.8 a nm² (Cp is cyclopentadienyl, C5H5)", "note": "Its own record lists doubts. ", "rev-vdW-DF2": 0.67, "r²SCAN+rVV10": 0.64, "optB88-vdW": 0.56, "RPBE": 2.3}, {"member": "CH3*, 10 in the cell, or 6.8 a nm²", "note": "Its own record lists doubts. ", "rev-vdW-DF2": 0.67, "optB88-vdW": 0.74, "RPBE": 2.71}, {"member": "I*, 10 in the cell, or 6.8 a nm²", "note": "Its own record lists doubts. ", "rev-vdW-DF2": 0.78, "r²SCAN+rVV10": 0.69, "optB88-vdW": 0.66, "RPBE": 2.38}, {"member": "Cl*, 12 in the cell, or 8.2 a nm²", "note": "On the lowest proposed path DFT couldn't converge this step's saddle, so the barrier is only an estimate, which may be too high or too low. Its own record lists doubts. ", "rev-vdW-DF2": 1.43, "r²SCAN+rVV10": 1.35, "optB88-vdW": 1.44, "RPBE": 3.53}, {"member": "Al*, 23 in the cell, or 15.7 a nm²", "rev-vdW-DF2": -0.99, "r²SCAN+rVV10": -1.2, "optB88-vdW": -0.99, "RPBE": -0.28}, {"member": "Cu*, 32 in the cell, or 21.9 a nm²", "note": "Its own record lists doubts. ", "r²SCAN+rVV10": -1.86, "optB88-vdW": -0.79, "RPBE": 0.48}]}]}